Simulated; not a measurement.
{"formula": "ScRhGe", "space_group": "P4/nmm", "property": "orbital make-up of the electronic states", "method": {"name": "r²SCAN, with Löwdin's projections of the states", "program": "our DFT code", "known_error": "In our tests on 61 crystals, our DFT code and VASP agreed within 0.05 eV on a centre and 1 point on a share nine times in ten, but another choice of orbitals often changes a share by 10 to 60% of itself, and typically moves a centre by 0.1 eV, or by 0.3 for an early metal's d and 0.7 for a metal's p."}, "notes": ["Our DFT code projects the states on free atoms' orbitals, made orthogonal by Löwdin's method, and our own script averages over energy, so counts and shares are approximate.", "A shell's centre is the mean energy of the middle 80% of its filled states, over all its element's atoms, and its marks are the means around their 10% and 90% points. Its count includes its share of the bonds, so a formally empty shell has one too.", "Energies are from the Fermi level, and states are counted down to −12 eV, or −17 for Sc 3d, Ge 4s and Ge 4p. A shell may have gaps between its marks, so its centre is a mean and needn't be a level. Weight in a distant band can pull a mark far out, and the centre too.", "Densities of states are of both spins, and are converged to about 5%, except beside narrow peaks and in dips. Those at the Fermi level are averaged over about 0.1 eV, so beside a steep edge they take in its tail.", "The rest of the states lies in shells that aren't named, such as most elements' outer s, or in no orbital, as between the atoms. Most metals' empty p shells aren't projected on, so their neighbours' counts and shares take in part of that weight.", "The d shell of Sc is wide enough to take in part of the neighbours' states, so its weight in the filled states and at the Fermi level can be too high."], "caution": "The crystal's structure or ground state is in some doubt; see the notes after the results.", "values": {"filled_shells": {"Sc 3d": {"electrons_per_atom": 1.8, "centre_eV": -2.05, "lower_mark_eV": -6.1, "upper_mark_eV": -0.3}, "Rh 4d": {"electrons_per_atom": 8.3, "centre_eV": -3.1, "lower_mark_eV": -5.0, "upper_mark_eV": -1.4}, "Ge 4s": {"electrons_per_atom": 1.4, "centre_eV": -9.23, "lower_mark_eV": -10.1, "upper_mark_eV": -4.8}, "Ge 4p": {"electrons_per_atom": 3.1, "centre_eV": -3.24, "lower_mark_eV": -5.3, "upper_mark_eV": -0.7}}, "states_at_the_fermi_level_per_eV_per_atom": 0.42, "mean_states_per_eV_per_atom_in_ranges_from_the_fermi_level": {"−1.5 to 0 eV": 0.57, "−0.3 to 0 eV": 0.5, "0 to 0.3 eV": 0.4, "0 to 1.5 eV": 0.54}, "shares_at_the_fermi_level_percent": {"Sc 3d": 49, "Ge 4p": 23, "Rh 4d": 19, "Ge 4s": 1, "the rest": 8}, "states_at_the_fermi_level_per_eV_per_atom_of_its_element": {"Sc 3d": 0.62, "Rh 4d": 0.25, "Ge 4s": 0.01, "Ge 4p": 0.3}}, "structure": {"origin_choice": 2, "cell": {"a": 4.014, "c": 6.464}, "sites": [["Sc", "2c", 0.25, 0.25, 0.3105], ["Rh", "2a", 0.75, 0.25, 0], ["Ge", "2c", 0.25, 0.25, 0.7588]], "relaxed_in": "r²SCAN", "starting_structure": "a guess, made by putting other elements into a known structure and scaling its cell"}, "ground_state": {"method": "r²SCAN", "program": "our DFT code", "energy_above_hull_meV_per_atom": 102, "magnetic_order": "none"}, "notes_on_the_results": {"notes": ["Within 1.5 eV of the Fermi level the density of states, per eV and atom and averaged over about 0.1 eV, is highest (0.99) at +0.50 eV. It stays above half of that from +0.23 to +0.83 eV. Within 1.5 eV of the Fermi level it is lowest (0.14) at +1.10 eV.", "The remaining notes are on the crystal's structure and ground state.", "The crystal's relaxation moved far from the starting structure.", "The crystal lies 102 meV per atom above another structure of this formula, one from the Materials Project in space group P-62m."]}, "run_times": {"this_property": ["Our DFT code, r²SCAN single point with density of states (6 atoms, 486 k-points, 2,560-point k-mesh for the density of states): 25 s on 4 vCPUs (AMD EPYC)."]}}